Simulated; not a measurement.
{"formula": "Rb6Ge2O7", "space_group": "P2_1/c", "property": "orbital make-up of the electronic states", "method": {"name": "r²SCAN, with Löwdin's projections of the states", "program": "our DFT code", "known_error": "In our tests on 61 crystals, our DFT code and VASP agreed within 0.05 eV on a centre and 1 point on a share nine times in ten, but another choice of orbitals often changes a share by 10 to 60% of itself, and typically moves a centre by 0.1 eV, or by 0.3 for an early metal's d and 0.7 for a metal's p."}, "notes": ["Our DFT code projects the states on free atoms' orbitals, made orthogonal by Löwdin's method, and our own script averages over energy, so counts and shares are approximate.", "A shell's centre is the mean energy of the middle 80% of its filled states, over all its element's atoms, and its marks are the means around their 10% and 90% points. Its count includes its share of the bonds, so a formally empty shell has one too.", "What a shell has below the lowest energy that is counted, as in the 2s bands of N, O and F, is left out, so its count can be short.", "Energies are from the valence-band top, and states are counted down to −12 eV, or −17 for Rb 4p and Ge 4s. A shell may have gaps between its marks, so its centre is a mean and needn't be a level. Weight in a distant band can pull a mark far out, and the centre too.", "The shares of the highest filled and the lowest empty state are means over any states that are degenerate with them. Those within 0.3 eV can differ, since a flatter band nearby can outweigh that state.", "These states are calculated without spin–orbit coupling, which would split Rb 4p.", "The remaining notes are on the crystal's structure and ground state.", "The gap in r²SCAN is typically 20 to 30% too narrow, by our tests."], "caution": "Some of these results are doubtful; see the notes after them.", "values": {"filled_shells": {"Rb 4p": {"electrons_per_atom": 6.0, "centre_eV": -9.69, "lower_mark_eV": -10.2, "upper_mark_eV": -9.2}, "Ge 4s": {"electrons_per_atom": 0.5, "centre_eV": -6.02, "lower_mark_eV": -8.0, "upper_mark_eV": -4.5}, "Ge 4p": {"electrons_per_atom": 1.0, "centre_eV": -2.96, "lower_mark_eV": -5.9, "upper_mark_eV": -1.5}, "O 2p": {"electrons_per_atom": 5.2, "centre_eV": -1.26, "lower_mark_eV": -4.1, "upper_mark_eV": -0.2}}, "shares_within_0.3_eV_of_the_valence_band_top_percent": {"O 2p": 97, "the rest": 3}, "shares_within_0.3_eV_of_the_conduction_band_bottom_percent": {"O 2p": 6, "Ge 4s": 3, "the rest": 91}, "shares_of_the_highest_filled_state_percent": {"O 2p": 97, "the rest": 3}, "shares_of_the_lowest_empty_state_percent": {"O 2p": 4, "Ge 4s": 3, "the rest": 94}}, "structure": {"cell": {"a": 6.833, "b": 9.439, "c": 11.531, "beta": 124.71}, "sites": [["Rb", "4e", 0.1019, 0.2155, 0.2207], ["Rb", "4e", 0.2932, 0.5257, 0.0453], ["Rb", "4e", 0.465, 0.1475, 0.0829], ["Ge", "4e", 0.1773, 0.638, 0.6285], ["O", "2a", 0, 0, 0], ["O", "4e", 0.0076, 0.2123, 0.4351], ["O", "4e", 0.2409, 0.5829, 0.7914], ["O", "4e", 0.4338, 0.6599, 0.6299]], "relaxed_in": "r²SCAN", "starting_structure": "a calculated one from the Materials Project"}, "ground_state": {"method": "r²SCAN", "program": "our DFT code", "energy_above_hull_meV_per_atom": 0, "magnetic_order": "none"}, "notes_on_the_results": {"notes": ["The highest energy at which Rb 4p holds most of the states is −9.07 eV, and the next band begins 1.85 eV above that.", "The rest of the states lies in shells that aren't named, such as most elements' outer s, or in no orbital, as between the atoms. At the conduction-band bottom it is so large that the named shells are a poor description. Most metals' empty p shells aren't projected on, so their neighbours' counts and shares take in part of that weight."]}, "run_times": {"this_property": ["Our DFT code, r²SCAN single point with density of states (30 atoms, 36 k-points, 288-point k-mesh for the density of states): 78 s on 16 vCPUs (AMD EPYC)."]}}